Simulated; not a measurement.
{"formula": "Cu2FeGaO4", "space_group": "P-3m1", "property": "effective masses", "method": {"name": "r²SCAN+U without spin–orbit coupling or phonons, as the bare bands' conductivity masses, averaged over each edge's carriers at 300 K", "program": "The DFT code and BoltzTraP2 26.3.1"}, "notes": ["A carrier's mass is the harmonic mean over directions.", "The distance to the next band is the least at one k-point, among the states within 0.1 eV of the edge.", "The masses are averaged over magnetic domains.", "The moments are held in their order, which a real crystal may have lost at 300 K. Another order, even of nearly the same energy, can halve or double a heavy mass.", "Values are capped at 50 mₑ. A heavier mass is only rough, and the interpolation's noise can make it far too light.", "The magnetic cell is 4 times as large as the crystal's primitive cell. That folds the bands, so the next band can be the same one, brought from another wavevector.", "These masses can depend strongly on the U, and with the same U two codes differed by a quarter in one of our tests. Real carriers in such a crystal may hop as small polarons, which are left out.", "The remaining notes are on the crystal's structure and ground state.", "r²SCAN binds monovalent Cu in oxides too weakly against divalent Cu and the metal, by about 0.1 eV for each Cu atom in our test against measurement. So it makes Cu₂O unstable against CuO and Cu, though the real one is stable.", "In our tests on oxides, the gap in r²SCAN with a U missed measured ones by 0.5 eV on average, and was about as often too wide as too narrow.", "r²SCAN+U can choose the wrong magnetic order, or give one to a crystal that really has none."], "caution": "Some of these results are doubtful; see the notes after them.", "values": {"electron_mass_mₑ": 3.1, "electron_masses_by_direction_mₑ": {"in the ab plane": 2.1, "along c": "over 50"}, "electron_density_of_states_mass_mₑ": 5.0, "effective_density_of_conduction_states_at_300_K_per_cm3": 2.8e+20, "distance_to_the_next_conduction_band_of_its_spin_eV": 0.05, "hole_mass_mₑ": 4.5, "hole_masses_by_direction_mₑ": {"in the ab plane": 3.5, "along c": 9.9}, "hole_density_of_states_mass_mₑ": 14, "effective_density_of_valence_states_at_300_K_per_cm3": 1.4e+21, "distance_to_the_next_valence_band_of_its_spin_eV": 0.0}, "structure": {"cell": {"a": 3, "c": 11.439}, "sites": [["Cu", "2d", "1/3", "2/3", 0.2511], ["Fe", "1a", 0, 0, 0], ["Ga", "1b", 0, 0, 0.5], ["O", "2d", "1/3", "2/3", 0.0915], ["O", "2d", "1/3", "2/3", 0.4129]], "relaxed_in": "r²SCAN+U (U = 2.5 eV on Fe)", "starting_structure": "a calculated one from the Open Quantum Materials Database"}, "ground_state": {"method": "r²SCAN+U", "program": "dft", "energy_above_hull_meV_per_atom": 9, "magnetic_order": "antiferromagnetic"}, "notes_on_the_results": {"notes": ["Electrons: 2.09 mₑ in the ab plane and 130 along c, with a harmonic mean of 3.11. Their density-of-states mass, with all bands and valleys, is 4.97 mₑ. At the edge's own wavevector, the next band of its spin lies 0.08 eV higher. Among the states within 0.1 eV of the edge, that vertical distance falls to about 0.05 eV.", "The gap of these bands, 1.00 eV, is well under HSE06's, 1.79, but HSE06 can overstate the gaps of such compounds, so either may be the nearer."], "on_the_method": {"known_error": "We have no test on magnets or on bands as narrow as its electrons' and holes', whose masses depend strongly on the functional and the U, and whose real carriers often hop as small polarons."}}, "run_times": {"this_property": ["r²SCAN+U single point with band energies, 9 runs (32 atoms, 192 k-points, spin-polarised): from 35 s (bands at 1 k-point) to 2.3 min (bands at 294 k-points) on 16 vCPUs (AMD EPYC), summing to 14 min.", "BoltzTraP2, band interpolation and Boltzmann transport (32 atoms, 24 bands, 644 irreducible k-points): 30 s on 4 vCPUs (AMD EPYC).", "Together these used 3.9 vCPU-hours."]}}